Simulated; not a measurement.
{"formula": "Lu2Ge2O7", "space_group": "P-1", "property": "point defect", "of": {"defect": "O vacancy", "site": ["O", "2i", 0.0385, 0.9008, 0.6403]}, "method": {"name": "DD-RSH-CAM supercell at one k-point, with the atoms held where r²SCAN left them after a search in PBEsol, and corrected for its size", "program": "VASP 6.6.1, with our DFT code for the band gap and the permittivities, and pydefect 0.10.1 for the correction", "known_error": "Seven anion vacancies' levels were 0.2 eV from measured ones on average."}, "notes": ["In our tests on nine oxides of Zn, Cd or main-group metals, DD-RSH-CAM's gap was always wider than the measured one, by 0.7 eV on average. So this gap may be too wide, and levels may lie nearer one edge or both than is given.", "The remaining notes are on the crystal's structure and ground state.", "The gap in r²SCAN is typically 20 to 30% too narrow, by our tests."], "caution": "Some of these results are doubtful; see the notes after them.", "values": {"host_band_gap_eV": 6.91, "stable_charges": [2, 0], "further_charges_may_be_stable": true, "transition_levels": [{"charges": "+2/0", "above_valence_band_eV": 4.62, "below_conduction_band_eV": 2.29}]}, "structure": {"cell": {"a": 6.583, "b": 6.795, "c": 6.824, "alpha": 83.87, "beta": 63.16, "gamma": 82.19}, "sites": [["Lu", "2i", 0.2313, 0.4462, 0.2434], ["Lu", "2i", 0.2447, 0.8444, 0.8366], ["Ge", "2i", 0.2302, 0.9387, 0.3514], ["Ge", "2i", 0.298, 0.3336, 0.7299], ["O", "2i", 0.0385, 0.9008, 0.6403], ["O", "2i", 0.1369, 0.1613, 0.9271], ["O", "2i", 0.1435, 0.4632, 0.5959], ["O", "2i", 0.2555, 0.7657, 0.1692], ["O", "2i", 0.3516, 0.5114, 0.87], ["O", "2i", 0.3921, 0.1442, 0.2453], ["O", "2i", 0.4481, 0.7937, 0.4518]], "relaxed_in": "r²SCAN", "starting_structure": "a calculated one from the Open Quantum Materials Database"}, "ground_state": {"method": "r²SCAN", "program": "our DFT code", "energy_above_hull_meV_per_atom": 46, "magnetic_order": "none"}, "notes_on_the_results": {"notes": ["Charges from +2 to 0 were calculated, in a supercell of 88 atoms whose images lie 9.9 Å apart. There, at one mean-value k-point, away from Γ, VASP relaxed nine defect structures with PBEsol, and then, with r²SCAN, the best at each charge that the defect held. A relaxation stops, often at its first step in the second functional, once it is predicted to gain under 4 meV more in the first or 8 meV in the second, and that gain is counted. One that runs out of steps may have up to 50 meV left. The size correction (after Kumagai and Oba) uses a static permittivity of 11.0 to 14.9 by axis. Of three sites it is on the one that is lowest at a charge of +2, by 0.71 and 1.43 eV in PBEsol. Its other charges were started only there, and on another site its levels may differ. Of the seven sites that O has, only three were calculated.", "VASP then ran DD-RSH-CAM on three of the defect's structures and on the perfect cell, with the atoms held. Those are the states that were stable in r²SCAN or might become so, and the hybrid hasn't tested any other charge. The valence-band top is the perfect cell's highest level, moved by r²SCAN's step from its k-point to the true top, and the gap of 6.9 eV is DD-RSH-CAM's by our DFT code. DD-RSH-CAM's share of exact exchange falls from 100% at short range to 27% at long range, which is the inverse of the crystal's electronic permittivity, and is half way between at 0.3 Å.", "As the Fermi level rises through the gap, the defect's charge goes from +2 to 0. (+2/0) lies 4.62 eV above the valence-band top and 2.29 eV below the conduction-band bottom. It takes more than one electron at once (negative U), and there the charge +1 lies 0.17 eV higher. No negative state was found to be stable in the gap.", "Counting from the valence-band top, the study from r²SCAN's energies, in HSE06's gap of 5.3 eV, has (+2/0) at 3.22 eV. That puts (+2/0) 2.09 eV below HSE06's conduction-band bottom.", "At a charge of +2, its 2 nearest Ge (at first 1.81 to 1.93 Å away) move about 0.25 Å outwards. At a charge of 0, its 2 nearest Ge (at first 1.81 to 1.93 Å away) move by up to 0.2 Å inwards.", "At a charge of 0, DD-RSH-CAM leaves a force of 1.0 eV/Å, net of any in the perfect cell, on an atom, so that state might gain up to some tenths of an eV by relaxing.", "No run was made at a negative charge, since the search stops where PBEsol shows no level of the defect's own for more electrons, so such a state isn't ruled out.", "The remaining notes are on the crystal's structure and ground state.", "The crystal's relaxation began in space group P1 with 22 atoms in the primitive cell, and ended within 0.03 Å of the higher symmetry of space group P-1.", "The crystal lies 46 meV per atom above another structure of this formula, one built by analogy with a form of Ho₂Ge₂O₇, in space group Fd-3m.", "Another structure of this formula, a measured one (COD 1563634) in space group P4_12_12, lies 28 meV per atom below the crystal."]}, "run_times": {"this_property": ["Our DFT code, r²SCAN DFPT permittivity and Born charges with their ground state (22 atoms, 36 k-points, further k-points of its own for the field's response): 48 s on 16 vCPUs (Intel Xeon).", "Our DFT code, RPA@r²SCAN dielectric matrix at one q-point with its ground state (22 atoms, 4 k-points, 1,124 empty bands, 150 eV screening cutoff): 52 s on 16 vCPUs (Intel Xeon).", "Our DFT code, DD-RSH-CAM single point (22 atoms, 3×3×3 k-mesh): 3.5 min on 16 vCPUs (Intel Xeon).", "Our DFT code, DD-RSH-CAM's screened stand-in single point with band energies (22 atoms, 3×3×3 k-mesh, bands at 1 k-point): 2.5 min on 16 vCPUs (Intel Xeon).", "Our DFT code, r²SCAN single point (22 atoms, 36 k-points): 20 s on 4 vCPUs (AMD EPYC).", "Our DFT code, r²SCAN single point (22 atoms, 180 k-points): 25 s on 16 vCPUs (AMD EPYC).", "Our DFT code, HSE06 single point with band energies (22 atoms, 3×3×3 k-mesh, bands at 1 k-point): 1.9 min on 16 vCPUs (AMD EPYC).", "Our DFT code, r²SCAN single point with band energies (22 atoms, 80 k-points, bands at 4 k-points): 16 s on 16 vCPUs (AMD EPYC).", "Our DFT code, r²SCAN DFPT Γ-point phonons, permittivity and Born charges with their ground state (22 atoms, 36 k-points, further k-points of its own for the field's response): 54 s on 16 vCPUs (AMD EPYC).", "pydefect, finite-size charge corrections, 10 runs: 2 to 3 s each on 4 vCPUs, summing to 22 s.", "Its runs, timed or not, include those on the perfect crystal, and the semilocal search for the defect's structures."]}}